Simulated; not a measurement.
{"fragment": "TiCl4", "formula": "TiCl4", "covered_by": "C2H5*, 9 in the cell, or 6.6 a nm²", "face": "γ-TiAl(110)", "about": "Part of a network of reactions for the thermal atomic layer deposition of TiAl on itself. The slab was cut from the crystal at rev-vdW-DF2's lattice (a = 2.808, c = 4.064 Å), and is 8.4 Å thick, with its lowest 57% of atoms held and Al outermost. Its indices are those of the usual four-atom cell, whose a is √2 times that one. In rev-vdW-DF2 it had the lowest surface energy, by only 1 to 3%, of 8 endings of 5 low-index faces that aren't polar, each in its smallest cell, at chemical potentials midway between those of the film's equilibria with its two neighbouring solids. In rev-vdW-DF2's tests of this slab with Cl, CO and an adatom, a finer k-mesh than the energies' moved an energy of adsorption by up to 0.02 eV (1.3%), a wider cell (where the site was the same) by 0.02 eV (1.4%), and more held layers by 0.09 eV (6.0%), where the percentages are of those energies' mean size. The film is taken to be this form of the crystal, though it may grow in another, or be amorphous. The clean slab has no moment in rev-vdW-DF2, but r²SCAN+rVV10 has a magnetic state that is 5 meV an atom lower, which isn't used.", "method": "Plane-wave PAW DFT in our DFT code. rev-vdW-DF2 made the structures and vibrations, from starts that learned potentials proposed, and r²SCAN+rVV10, optB88-vdW and RPBE are single points on those structures. optB88-vdW is close kin to rev-vdW-DF2, so their agreement shows little. RPBE has no dispersion, so it binds large fragments too weakly, to the slab and to each other. A star marks what is adsorbed. Energies are electronic, with no zero-point energy unless they say so. PET-MAD ran with D3 dispersion. The slab is Al48Ti36, with its lowest 48 atoms held, in a cell of 1.37 nm² by 30 Å, with a dipole correction. Its k-mesh is 2×2 shifted for structures and 3×3 for energies, which are extrapolated from a Gaussian smearing of 0.2 eV. Each energy had a search for lower electronic states. rev-vdW-DF2's also tested for a magnet, and the other methods have spin only where it found one. In a bond or a structure the slab's atoms are marked (s) and the layer's (l), and z is from the slab's highest atom under the layer alone. Atoms count as bonded within 1.22 times the sum of their covalent radii plus 0.1 Å, and hollows of different stacking aren't told apart. Wavenumbers are with the slab held still, so by the reduced mass the stretch of a bond to one of its atoms is too low, by up to about half where that atom is much the lighter. The layer is held still too, so the stretch of a heavy atom's bond to one of its light atoms can be several times too low. The layer's copies are spectators, and whatever the equation names is added to them. Every structure has that same count, which stay whole on the slab but are arranged anew, and its energy is taken against the layer alone, as its own search arranged it, which needn't be the lowest way. What is added can squeeze the spectators into the rest of a small cell, which can cost more than on a wide face at this coverage. Only a metal atom that is added, bare or in a complex, may bond to spectators, and not if one of its ligands is their like. Any other bond to one counts as another species, and so as another step. Whether such a layer would form, or last at a process's temperature, isn't tested here.", "the_layer_alone_in_rev-vdW-DF2": {"copies_by_their_bonds": {"C to 1 Al": 7, "C to 1 Al and 2 Ti; H to 1 Ti (×2)": 2}, "it_rebuilds_the_face": "It moves atoms of the slab by up to about 1.4 Å."}, "known_errors": ["Against 9 binding energies of H, O and small molecules on Ru, Rh and Ir, derived from measurements, the mean absolute error was 0.33 eV (29% of the mean size) in rev-vdW-DF2, 0.49 (43%) in r²SCAN+rVV10, 0.33 (29%) in optB88-vdW and 0.29 (25%) in RPBE. In rev-vdW-DF2, all of them were too strong. RPBE's error is mostly that of NH₃ and two alkanes, which it binds too weakly or not at all. In rev-vdW-DF2, 7 differences between them of over 0.2 eV (0.61 on average) were 25% off, and 100% had the right sign. So rev-vdW-DF2 missed our pass mark (0.2 eV and 25%, with differences under 50% off and 85% right in sign). Trends between faces are barely tested. No measured case had a halogen, a precursor or a large ligand, or was on Mo or a compound.", "In all 26 whole reactions that were checked against tabulated enthalpies (of metal halides, carbonyls and RuO₄), all four methods put the way from the gaseous precursor to the film too far uphill, by a mean 1.6 to 1.9 eV a molecule (47% to 57% of the mean size). Their spread doesn't show this error, and how it's shared among the steps is unknown.", "That check is of clean faces. Among spectators only two values were checked, water's binding among O on Ru and CO's barrier to burning among O on Rh (with 0.44 of a layer, against the measured 0.5), and the mean absolute error was 0.18 eV (20% of the mean size) in rev-vdW-DF2, 0.33 (37%) in r²SCAN+rVV10, 0.18 (21%) in optB88-vdW and 0.27 (30%) in RPBE. These are too few for a pass.", "A lower arrangement may exist. A fragment that is no step's reactant has seldom had such a start.", "Of 161 random states and tops on covered faces, a search twice as long from another seed found one lower by over 0.1 eV for 29 (18%), by 1.12 eV at most, and only a higher one for 25. It found one for 1 of the 2 that had none.", "In 14 random cases with no spin in the narrower cells, VASP's r²SCAN+rVV10 gave the saddles' heights over their two ends within 0.008 eV of this program's on average (1.0% of their mean size), and 0.04 eV at worst."], "search": "The learned potential PET-MAD relaxed 112 starts, and then 144 changes to the lowest. The starts brought the free molecule down onto the layer or into a hole in it, or took its poses from the clean face, so a lower form may lie behind a barrier. Some were set aside, as one of the slab's atoms left its site (27 starts); two spectators came within bonding distance (4 starts); a spectator broke up (1 start); it broke up (1 start). Another learned potential relaxed the lowest again. DFT relaxed 5 of the proposed structures.", "reaction": "TiCl4(g) → TiCl4*", "its_energy_eV": {"covered": {"rev-vdW-DF2": -0.56, "r²SCAN+rVV10": -0.57, "optB88-vdW": -0.74, "RPBE": 0.17, "range": "0.91 eV, 178% of their mean size (0.18 eV without RPBE)", "signs": "differ, but only by RPBE's"}, "clean": {"rev-vdW-DF2": -2.45, "r²SCAN+rVV10": -2.63, "optB88-vdW": -2.5, "RPBE": -1.27}}, "rise_from_the_clean_face_eV": {"rev-vdW-DF2": 1.89, "r²SCAN+rVV10": 2.05, "optB88-vdW": 1.75, "RPBE": 1.45, "range": "0.60 eV, 34% of their mean size (0.30 eV without RPBE)", "signs": "agree"}, "in_rev-vdW-DF2": {"bonded": "it lies clear of the slab", "bonded_on_the_clean_face": "Ti to 4 Al and 1 Ti; Cl to 1 Al (×4)", "bonds_to_the_slab_Å": "none, and the nearest contact is 5.20 Å", "own_bonds_Å": {"Ti1–Cl2": 2.21, "Ti1–Cl3": 2.19, "Ti1–Cl4": 2.2, "Ti1–Cl5": 2.21}, "bader_charge_e": -0.21, "bader_charges_e": {"Ti1": 1.88, "Cl2": -0.53, "Cl3": -0.51, "Cl4": -0.52, "Cl5": -0.53}, "work_function_eV": {"the_layer_alone": 4.17, "with_it": 4.81}, "moment_of_the_cell_μB": 0.23, "wavenumbers_cm-1": "22 26 32 34 39 41 102 106 124 126 127 336 456 460 480", "to_the_nearest_spectators_Å": ["Cl5–H(l) 2.94", "Cl2–H(l) 2.97", "Cl4–H(l) 3.02"], "structure_Å": "Ti1 0.00 0.00 5.33; Cl2 -0.57 1.87 4.30; Cl3 0.40 0.40 7.45; Cl4 -1.64 -1.45 5.11; Cl5 1.81 -0.79 4.35; H(l) 1.74 0.48 1.70; H(l) -0.46 3.53 1.84; H(l) -1.59 -1.51 2.09"}, "notes": ["TiCl4* is bound differently on the clean face (Ti to 4 Al and 1 Ti; Cl to 1 Al (×4)), so the two faces' values are of unlike states."], "doubts": ["Some of these results are doubtful; see the notes after them."], "notes_on_the_results": {"doubts": ["TiCl4*, with the layer, moves an atom of the slab by about 1.38 Å, so it doesn't simply lie on the face as that was cut.", "TiCl4* has a moment, but r²SCAN+rVV10 would make the whole slab a magnet. So that method ran without spin, and its energy includes rev-vdW-DF2's change with spin, of -0.01 eV.", "TiCl4* has a moment in RPBE that differs from rev-vdW-DF2's by over 2 μB, so that energy may include the slab's own magnetism.", "TiCl4* had the program's warning on its electronic state: unconfirmed state.", "In rev-vdW-DF2 1 of 5 starts of TiCl4* didn't stay as they were. The lowest of those moved an atom of the surface by 2.9 Å, 0.33 eV above the given state."]}, "run_times": ["a search for a fragment's layers with the learned potential PET-MAD (182 atoms): 8,131 s on 16 vCPUs (AMD EPYC).", "anneals by molecular dynamics, and relaxations with a learned potential, and not DFT (147 atoms): 135 s on one shared H100.", "relaxations with a learned potential, and not DFT, 2 runs (147 to 152 atoms): 2 to 3 s each on one shared H100.", "rev-vdW-DF2 relaxation of a slab in our DFT code, 9 runs (147 to 152 atoms): 289 to 1,783 s each on 16 vCPUs (AMD EPYC, Intel Xeon).", "rev-vdW-DF2 single point on a slab in our DFT code, with a search for lower electronic states, 4 runs (147 to 152 atoms): 71 to 575 s each on 16 vCPUs (AMD EPYC, Intel Xeon).", "a search for a fragment's poses with the learned potential PET-MAD (89 atoms): 2,151 s on 16 vCPUs (Intel Xeon).", "a search for a fragment's poses among spectators with the learned potential PET-MAD (152 atoms): 5,203 s on 16 vCPUs (Intel Xeon).", "r²SCAN+rVV10 single point on a slab in our DFT code, with a search for lower electronic states, 2 runs (147 to 152 atoms): 363 s each on 16 vCPUs (Intel Xeon).", "optB88-vdW single point on a slab in our DFT code, with a search for lower electronic states (147 atoms): 160 s on 16 vCPUs (Intel Xeon).", "RPBE single point on a slab in our DFT code, with a search for lower electronic states (147 atoms): 67 s on 16 vCPUs (Intel Xeon).", "rev-vdW-DF2 single point on a slab in our DFT code, with a search for lower electronic states (152 atoms): 294 s on 32 vCPUs (AMD EPYC).", "rev-vdW-DF2 force constants of an adsorbate by finite differences in our DFT code (152 atoms): 1,325 s on 16 vCPUs (Intel Xeon).", "optB88-vdW single point on a slab in our DFT code, with a search for lower electronic states (152 atoms): 607 s on 32 vCPUs (AMD EPYC).", "RPBE single point on a slab in our DFT code, with a search for lower electronic states (152 atoms): 659 s on 32 vCPUs (AMD EPYC).", "rev-vdW-DF2 relaxation with a molecule's height held in our DFT code, with the learned potential PET-MAD choosing the steps, 2 runs (152 atoms): 389 to 620 s each on 16 vCPUs (Intel Xeon)."]}